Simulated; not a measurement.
{"material": "amorphous Si₇₈Al₂₂ oxynitride with 21% N", "nominal_atomic_percent": {"Al": 8.12, "N": 13.25, "O": 49.85, "Si": 28.78}, "how_its_cells_were_made": "The learned potential PET-MAD-S 1.6 cooled 6 melts of about 101 atoms (starting temperature 3800 to 4400 K) at 83 to 96 K/ps, with its pressure corrected to DFT's, to 45% of their starting temperature, and then to 300 K in a few ps. VASP, in r²SCAN+rVV10 without spin, then relaxed each glass's atoms and volume at 0 K. Springs kept the hot anions from pairing. So fast a quench leaves more disorder than a real glass has, and the composition may really crystallise or unmix.", "cell": "Number 1 of 6. One cell's values scatter about the glass's.", "atoms_in_the_cell": {"Al": 8, "N": 14, "O": 51, "Si": 30}, "structure": {"method": "A learned potential's quench, last relaxed in r²SCAN+rVV10 by our DFT code.", "cubic_cell_side_angstrom": 10.88, "positions_angstrom": {"Al": [[4.18, 2.17, 7.85], [5.42, 9.61, 0.11], [6.59, 7.28, 9.33], [7.93, 9.51, 10.35], [9.4, 0.16, 5.98], [2.97, 0.29, 9.73], [3.0, 5.3, 1.92], [9.08, 3.57, 1.91]], "N": [[6.37, 0.55, 2.69], [1.5, 2.33, 0.51], [7.54, 2.65, 1.98], [10.53, 3.38, 3.08], [6.75, 2.3, 4.91], [3.85, 8.42, 0.35], [9.54, 6.76, 1.88], [4.37, 9.94, 9.28], [2.54, 4.06, 3.24], [0.82, 6.02, 7.71], [5.32, 0.82, 7.15], [3.94, 8.21, 5.0], [3.57, 2.04, 9.62], [6.82, 0.0, 0.07]], "O": [[2.09, 10.42, 4.92], [6.62, 8.33, 10.75], [2.01, 1.08, 2.83], [9.37, 9.22, 0.35], [9.39, 9.38, 6.41], [10.21, 9.2, 2.88], [2.74, 5.17, 6.19], [1.13, 8.08, 0.9], [10.33, 1.81, 9.6], [9.36, 3.05, 5.47], [6.62, 7.38, 5.07], [2.56, 1.73, 7.16], [3.9, 6.59, 2.65], [7.77, 8.95, 2.99], [10.66, 8.25, 8.41], [7.97, 8.5, 8.73], [9.86, 3.7, 0.41], [2.34, 7.96, 8.88], [1.34, 10.84, 9.17], [3.57, 1.9, 4.7], [7.25, 5.73, 9.1], [0.34, 10.86, 1.14], [7.69, 4.92, 4.72], [4.99, 2.95, 2.81], [4.73, 4.3, 4.94], [1.49, 8.23, 6.32], [9.1, 7.23, 4.45], [9.59, 4.71, 8.66], [7.99, 0.82, 6.68], [5.04, 6.27, 6.67], [10.84, 0.98, 7.15], [4.88, 7.21, 9.05], [3.26, 4.5, 0.36], [2.69, 10.67, 0.65], [1.12, 5.66, 2.03], [0.68, 3.61, 6.93], [9.8, 0.77, 4.39], [6.42, 10.37, 5.0], [8.43, 6.31, 6.82], [4.57, 3.8, 7.54], [3.32, 9.88, 7.02], [9.47, 10.43, 8.83], [5.29, 8.97, 2.84], [0.58, 5.23, 4.83], [1.0, 1.99, 5.03], [1.06, 3.94, 9.62], [5.66, 8.84, 7.07], [0.14, 6.2, 10.42], [8.94, 0.53, 1.72], [2.72, 8.96, 2.74], [7.56, 3.87, 7.14]], "Si": [[9.13, 7.95, 2.99], [10.78, 0.5, 8.8], [3.9, 3.35, 3.94], [3.78, 8.23, 9.55], [7.4, 0.93, 1.37], [1.61, 0.87, 1.33], [9.88, 10.11, 1.57], [7.96, 6.46, 5.26], [5.3, 7.7, 5.96], [6.52, 9.9, 3.43], [0.1, 6.77, 1.08], [2.49, 8.92, 1.14], [9.32, 9.01, 7.96], [0.12, 2.89, 10.56], [0.14, 5.29, 9.1], [6.57, 0.86, 5.95], [4.0, 8.07, 3.27], [2.75, 3.18, 10.51], [1.17, 5.06, 6.35], [6.4, 2.2, 3.2], [10.24, 2.31, 4.34], [1.12, 2.11, 6.73], [8.18, 5.14, 7.97], [4.81, 10.15, 7.6], [2.28, 1.02, 4.38], [4.31, 4.87, 6.4], [0.92, 4.56, 3.35], [2.7, 9.15, 5.75], [7.78, 3.51, 5.57], [1.16, 7.68, 7.82]]}}, "density": {"method": "The volume that VASP's r²SCAN+rVV10 gave after the learned potential's quench.", "known_error": "It was 4% from the measured density (root mean square) in 45 oxide glasses and dense films.", "g_per_cm3": 2.67}, "thermal_conductivity": {"method": "Calculated by the harmonic theory of Allen and Feldman, in r²SCAN+rVV10 without spin, by our plane-wave PAW DFT code. That relaxed the cell's atoms again at its volume, to 0.003 eV/Å, and found its force constants by perturbation theory, at 500 eV and Γ. They were interpolated to 4×4×4 wavevectors, with the long-ranged forces of the Born charges. A mode's diffusivity sums its couplings to the others by the heat flux, and we gave that sum's delta function a Gaussian's standard deviation of 1.5 meV, which is four spacings of the lower half of the modes. The modes have Bose–Einstein statistics, and the structure is frozen at every temperature. Anharmonicity, the long free paths of sound waves, any electrons' heat and a film's interfaces are left out.", "known_error": "It usually reads low, and it failed its check on films. For about 55 bulk oxide glasses at room temperature, it gave a median 0.8 of the measured value, and 0.65 to 1.1 for eight in ten. About a quarter of those were measured as diffusivities, which we multiplied by our own heat capacities. For 19 oxide and nitride films the median was 0.8 too, but that range was 0.5 to 1.6, and it predicted the changes between one laboratory's films no better than assuming none. In–Zn and In–Ga–Zn oxides read 0.45 to 0.75, and no oxide of Hf or Zr could be checked. Other temperatures are nearly unchecked, and the cold values can be much lower still, as Si₃N₄'s was at 100 K.", "at_300_k_w_per_m_k": 1.0, "along_x_y_and_z_at_300_k_w_per_m_k": [0.965, 1.04, 1.01], "by_temperature_w_per_m_k": {"100 K": 0.441, "150 K": 0.652, "200 K": 0.805, "250 K": 0.918, "300 K": 1.0, "400 K": 1.12, "500 K": 1.19, "600 K": 1.24}}, "dielectric_response": {"method": "Perturbation theory in r²SCAN+rVV10 by our DFT code, on a shifted 2×2×2 mesh, with the ions' part from the harmonic modes at Γ. One soft mode can dominate that part in a cell.", "known_error": "These weren't themselves checked against measurements. In 356 oxide cells both constants were a median 2% above those of a method in VASP, whose static constant erred by about 25% against measured oxides. That one was 1.6 to 1.8 times too high for five of nine films with much La or Zr, and only 0.4 to 0.6 of the four highest measured constants, those of Nb₂O₅, SrTa₂O₆, LaLuO₃ and a bismuth borate.", "electronic_dielectric_constant": 2.73, "static_dielectric_constant": 6.26, "mean_born_charges_e": {"Al": 2.7, "N": -2.05, "O": -1.75, "Si": 3.22}}, "run_times": ["r²SCAN+rVV10 relaxation, perturbation theory with a field and Allen–Feldman sums in our DFT code (103 atoms): 363 s on 16 vCPUs (AMD EPYC)."]}